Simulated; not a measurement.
{"formula": "AlSbO4", "space_group": "Cmmm", "property": "band gap", "method": {"name": "HSE06, without phonons or spin–orbit coupling, but for the values that name the coupling", "program": "dft", "known_error": "In our tests on 31 oxides and halides of Zn, Cd, Ga, In, Ge, Sn or Sb, HSE06's gap was nearly always narrower than the measured one, by 0.55 eV on average."}, "notes": ["The change that spin–orbit coupling makes to the gap is from HSE06 made self-consistent with it."], "values": {"band_gap_eV": 3.82, "gap_type": "direct", "valence_top_at": "Γ", "conduction_bottom_at": "Γ", "least_direct_gap_eV": 3.82, "band_gap_with_spin_orbit_eV": 3.82, "least_direct_gap_with_spin_orbit_eV": 3.82}, "structure": {"cell": {"a": 6.287, "b": 6.453, "c": 3.016}, "sites": [["Al", "2a", 0, 0, 0], ["Sb", "2c", 0.5, 0, 0.5], ["O", "4h", 0.1895, 0, 0.5], ["O", "4i", 0, 0.2984, 0]], "relaxed_in": "r²SCAN", "starting_structure": "a calculated one from the Materials Project"}, "ground_state": {"method": "r²SCAN", "program": "dft", "energy_above_hull_meV_per_atom": 8, "band_gap_eV": 2.7, "band_gap_with_spin_orbit_eV": 2.71, "magnetic_order": "none"}, "notes_on_the_results": {"notes": ["The remaining notes are on the crystal's structure and ground state.", "The crystal lies 8 meV per atom above another structure of this formula, one from OQMD in space group I4_1md."]}, "run_times": {"this_property": ["HSE06 single point with band energies (6 atoms, 200 k-points, bands at 1 k-point): 7 s on 16 vCPUs (AMD EPYC).", "HSE06 single point (6 atoms, 54 k-points): 18 s on 16 vCPUs (Intel Xeon).", "HSE06+SOC single point (6 atoms, 54 k-points): 12 s on 16 vCPUs (Intel Xeon).", "Together these used 9.9 vCPU-minutes."]}}